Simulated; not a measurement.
{"formula": "CsRbOs2O8", "space_group": "C2/m", "property": "relaxed structure and formation energy", "method": {"name": "r²SCAN+rVV10", "program": "dft"}, "notes": ["A learned potential took the relaxation's first steps, and DFT finished it. No distortion of lower symmetry was looked for, except any that an order of spins or orbitals brings, so the crystal may be unstable against one.", "The values with spin–orbit coupling rest on a further run, with no atom moved and the spins started along c. All the others leave it out.", "The hull is built from a list of measured and predicted phases of these elements, in the same method. Most of those were relaxed by a learned potential and then loosely by DFT, which in a few left the potential's cell as it was.", "In our tests the cohesive energies of 22 transition metals missed by 0.4 eV per atom on average, and a compound carries its elements' errors in proportion.", "A label such as O1 counts that element's sites, in the structure's order.", "The formation energy is relative to bcc Cs, bcc Rb, hcp Os and O₂ molecules.", "Our list of phases has no other structure of this formula, so none was compared.", "Without a U, the gap in r²SCAN+rVV10 of a compound with moments on an open d shell can be several times too narrow.", "The magnetic orders were compared without spin–orbit coupling, which is strong on Os, and can change which is lowest.", "r²SCAN+rVV10 can choose the wrong magnetic order, or give one to a crystal that really has none."], "caution": "Some of these results are doubtful; see the notes after them.", "values": {"formation_energy_eV_per_atom": -1.332, "energy_above_hull_meV_per_atom": 85, "cohesive_energy_eV_per_atom": 4.8, "band_gap_eV": 0.18, "gap_is_direct": true, "least_direct_gap_eV": 0.18, "density_g_per_cm3": 4.09, "volume_Å3_per_atom": 24.59, "magnetic_order": "ferromagnetic", "kind_of_order_is_decided_in_this_method": false, "net_moment_μB_per_formula_unit": 2.0, "formation_energy_with_spin_orbit_eV_per_atom": -1.332, "band_gap_with_spin_orbit_eV": 0.18, "dimensions_of_bonding": 3, "is_polar": false, "nearest_neighbours_Å": {"Os–O": 1.74, "Rb–O": 2.82, "Cs–O": 3.04}, "neighbours": {"Cs": "12 O (6 at 3.04 to 3.09 and 6 at 3.49 to 3.62 Å)", "Rb": "6 O at 2.82 Å", "Os": "4 O at 1.74 Å [OsO₄ tetrahedron]", "O1": "1 Os at 1.74 Å, 1 Rb at 2.82 Å and 1 Cs at 3.04 Å", "O2": "1 Os at 1.74 Å and 3 Cs (1 at 3.49 and 2 at 3.62 Å)", "O3": "1 Os at 1.74 Å, 1 Rb at 2.82 Å and 1 Cs at 3.09 Å"}, "shortest_distances_of_other_pairs_Å": {"Cs–Os": 4.0}, "lowest_mixture_of_other_formulas": [{"formula": "Rb3Os2O9", "space_group": "R-3c", "share_of_atoms": 0.389, "formation_energy_eV_per_atom": -1.491, "structure_is_from": "Alexandria"}, {"formula": "CsOs3O9", "space_group": "P6/mmm", "share_of_atoms": 0.258, "formation_energy_eV_per_atom": -1.32, "structure_is_by_analogy": true}, {"formula": "Cs2Os2O9", "space_group": "P1", "share_of_atoms": 0.258, "formation_energy_eV_per_atom": -1.355, "structure_is_from": "our own calculations"}, {"formula": "Cs2OsO5", "space_group": "P6_3/m", "share_of_atoms": 0.095, "formation_energy_eV_per_atom": -1.543, "structure_is_by_analogy": true}], "energy_above_that_mixture_meV_per_atom": 85}, "structure": {"cell": {"a": 10.835, "b": 6.119, "c": 8.903, "beta": 90.16}, "sites": [["Cs", "2a", 0, 0, 0], ["Rb", "2c", 0, 0, 0.5], ["Os", "4i", 0.3282, 0, 0.7963], ["O", "4i", 0.1756, 0, 0.7346], ["O", "4i", 0.3217, 0, 0.9918], ["O", "8j", 0.0918, 0.2732, 0.2704]], "relaxed_in": "r²SCAN+rVV10", "before_relaxation": {"source": "a calculated one from the Alexandria database", "space_group": "P-3m1", "cell": {"a": 6.385, "c": 9.168}, "sites": [["Cs", "1a", 0, 0, 0], ["Rb", "1b", 0, 0, 0.5], ["Os", "2d", "1/3", "2/3", 0.2127], ["O", "2d", "1/3", "2/3", 0.0202], ["O", "6i", 0.1822, 0.8178, 0.2753]]}}, "notes_on_the_results": {"notes": ["Another state ties with parallel spins, which are shown by convention.", "The crystal's relaxation began in space group P-3m1 with 12 atoms in the primitive cell, and didn't keep that symmetry.", "The magnetic order is undecided, since the lowest states are too close to rank with confidence.", "The starting structure's symmetry leaves electrons in a partly filled degenerate level, so strains that split it were tried too, and led to this state.", "The band gap is direct, at the zone-boundary point k = (1, 0, 0). Both edges of the gap belong to the majority spin. Here k is in the reciprocal axes of the conventional cell.", "Spin–orbit coupling changes the gap by at most a third, and on average narrows the direct gaps by under a third of the least one, so the bands are taken not to be inverted by it."], "on_the_method": {"known_error": "On compounds with a large volume per atom in our tests, it missed measured formation enthalpies by 0.06 eV per atom and volumes by 1.7% on average. Its competing phases and elements may have used any of our builds. Put on one zero, their energies agreed within 0.13 meV per atom in nine of ten, but about one magnetic run in fifty ended in another state."}}, "run_times": {"relaxation_and_ground_state": ["The learned potential PET-MAD, first guess at the structure, which DFT may not use (12 atoms): 14 s on 4 vCPUs (AMD EPYC).", "r²SCAN+rVV10 single point, 3 runs (12 atoms): from 6 s (144 k-points, light settings) to 10 s (36 k-points, spin-polarised) on 4 vCPUs, summing to 24 s.", "r²SCAN+rVV10 single point, 17 runs (spin-polarised): from 4 s (12 atoms, 144 k-points, light settings) to 60 s (24 atoms, 72 k-points) on 16 vCPUs, summing to 4.6 min.", "r²SCAN+rVV10 relaxation, 4 runs (spin-polarised): from 13 s (12 atoms, 144 k-points, 5 steps) to 24 s (12 atoms, 128 k-points, 11 steps) on 16 vCPUs, summing to 77 s.", "r²SCAN+rVV10 single point with band energies, 3 runs (12 atoms, spin-polarised): from 4 s (48 k-points, bands at 14 k-points) to 27 s (144 k-points, bands at 149 k-points) on 16 vCPUs, summing to 47 s.", "r²SCAN+rVV10+SOC single point with band energies, 2 runs (12 atoms, 48 k-points): 8 s (with a search for the band edges over many further k-points) and 19 s (bands at 14 k-points) on 16 vCPUs.", "Together these used 1.9 vCPU-hours."]}}